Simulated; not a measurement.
{"title": "Co-reactant's ligand exchange, on α-cristobalite SiO₂(101) with 4.9 single silanols per nm²: first HfCp(NMe₂)₃ binds at O–H and loses NMe₂ as HNMe₂; and in this step NH₃ replaces the grafted group's NMe₂ with NH₂, releasing HNMe₂", "sort": "co-reactant's ligand exchange", "process": "Steps of this sort occur in a co-reactant's half-cycle of atomic layer deposition. These molecules and this surface are one of many combinations that were calculated for comparison, and need not be a working process.", "equation": "O–Hf(C₅H₅)(NMe₂)₂* + NH₃ → O–Hf(C₅H₅)(NH₂)(NMe₂)* + HNMe₂", "notation": "A star marks what is bound to the surface. The atoms before a grafted atom count the surface's hydrogens that its ligands have taken, and it may be bonded to more. Cp is cyclopentadienyl and NMe₂ is dimethylamido.", "surface": "α-cristobalite SiO₂(101) with 4.9 single silanols per nm², carrying the product of O–H* + HfCp(NMe₂)₃ → O–Hf(C₅H₅)(NMe₂)₂* + HNMe₂. Its Hf atom is bonded to one O of the face's own", "molecules": ["HfCp(NMe₂)₃, (cyclopentadienyl)tris(dimethylamido)hafnium", "NH₃, ammonia", "HNMe₂, dimethylamine"], "series": [{"series": "on several surfaces: first HfCp(NMe₂)₃ binds at X–H and loses NMe₂ as HNMe₂; and in this step NH₃ replaces the grafted group's NMe₂ with NH₂, releasing HNMe₂", "what_changes": "the surface", "here": "α-cristobalite SiO₂(101) with 4.9 single silanols per nm²"}, {"series": "on α-cristobalite SiO₂(101) with 4.9 single silanols per nm²: first M(C₅H₅)(NMe₂)₃ binds at O–H and loses NMe₂ as HNMe₂; and in this step NH₃ replaces the grafted group's NMe₂ with NH₂, releasing HNMe₂", "what_changes": "the central atom M", "here": "Hf"}, {"series": "on α-cristobalite SiO₂(101) with 4.9 single silanols per nm²: first a precursor of Hf binds at O–H and loses NMe₂ as HNMe₂; and in this step NH₃ replaces the grafted group's NMe₂ with NH₂, releasing HNMe₂", "what_changes": "the rest of the precursor", "here": "HfCp(NMe₂)₃"}, {"series": "on α-cristobalite SiO₂(101) with 4.9 single silanols per nm²: first HfCp(NMe₂)₃ binds at O–H and loses NMe₂ as HNMe₂; and in this step NH₃ replaces the grafted group's L with NH₂, releasing HL", "what_changes": "which ligand L reacts", "here": "NMe₂"}, {"series": "on α-cristobalite SiO₂(101) with 4.9 single silanols per nm²: first HfCp(NMe₂)₃ binds at O–H and loses NMe₂ as HNMe₂; and in this step HY replaces the grafted group's NMe₂ with Y, releasing HNMe₂", "what_changes": "the molecule HY", "here": "NH₃"}], "method": {"slab": "The slab was cut from the bulk crystal, with two sheets of tetrahedra. Its lowest layers are held at the bulk's places, and their cut bonds are capped with H. Its top was annealed with the learned potential PET-MAD-S 1.6, and r²SCAN+rVV10 then chose among several forms. The cell has r²SCAN+rVV10's own lattice constants. For this record DFT relaxed all but the 40 held atoms of the slab's 140 (HfSi₃₂C₉H₃₂N₂O₆₄), in a periodic cell of 12.86 by 12.86 Å at 99° (1.63 nm²) that is 25 Å high.", "dft": "Plane-wave PAW DFT in our DFT code, with a cutoff of 540 eV (around which the plane waves fade out), the Γ point alone, Gaussian smearing of 0.01 eV and a dipole correction. Each gas is one molecule in a box, at the same cutoff. Structures were converged on r²SCAN+rVV10's own forces, to 0.03 eV/Å unless a doubt says otherwise, by our optimiser, in which a learned potential only chooses the next point. Each energy is then a single point with a search for lower electronic states, magnetic ones included. The values in HSE06-D3(BJ), rev-vdW-DF2, RPBE and ωB97M-V are such single points on r²SCAN+rVV10's structures, and not those methods' own minima or saddles. RPBE has no dispersion term, so can put a state that dispersion binds, as it does a large adsorbed molecule, far too high.", "search": "Paths were searched with the potential PET-MAD (PET-MAD-S 1.6, learned from r²SCAN without spin), with D3(BJ) added. From 6 choices of reacting atoms it relaxed 222 poses with the bonds half made, tried to climb from 35 of them to saddles, and drove the bonds from 20 other starts, and found 17 paths, repeats included. The choices were of these sorts: at the grafted Hf, with the molecule's hydrogen going straight to the NMe₂; at the grafted Hf, with the molecule's proton passed on by an OH bonded to one Si. A second learned potential made 145 further searches for saddles and relaxed 200 poses of the adsorbed gas. 5 of the lowest paths were then tried in DFT. The record gives one that runs downhill from the gas if there is one, and otherwise the lowest, preferring those without side reactions. Each saddle has a negative curvature in DFT, and was followed down on both sides. A lower path, or another reaction altogether, may exist. Any barrier between the gas and the path's start wasn't searched for in DFT.", "zero_point_terms": "They are harmonic, from the vibrations of 17 atoms at and around the reacting bonds, with all the others held. Each is for r²SCAN+rVV10's own states, and needn't suit a method whose value is between others.", "warnings": "The optimiser's points go through the program's interface for dynamics, which can warn of a trajectory's energy whenever the search jumps to an unrelated structure. A real change of electronic state at a given structure shows against its single point, and is then listed as a doubt."}, "known_errors": ["This sort of step missed our check against measurements. Against 4 measured apparent activation energies, of silanes with silica's OH and of water with Al–CH₃, with zero-point terms added, r²SCAN+rVV10 was off by 0.27 eV on average (31% of their mean size), and too low in 2. On the same structures the error was 0.26 eV (30%) in HSE06-D3(BJ), 0.28 eV (33%) in rev-vdW-DF2, 0.48 eV (56%) in RPBE. Of 5 differences over 0.3 eV between those cases, r²SCAN+rVV10 had the right sign in 3, and was off by 0.45 eV (55%) on average. One reference was measured in supercritical CO₂, and one is our slope through two measured rates. No barrier of a metal precursor, or on a nitride, was checked. As a rough test of energies, one molecule's ligand exchanges in r²SCAN+rVV10 released this share of a whole cycle's measured heat, which includes the film's condensation: 72% for Al₂O₃.", "In 97 random steps of this kind, searched with one potential, a second search with twice the tries found a path more than 0.1 eV lower, or one with no barrier, in 16, where barriers averaged 0.9 eV. Three slower ones hadn't ended, and neither search can find a mechanism that wasn't among its routes.", "On our structures, mostly of non-metals, VASP's single points repeated 133 of r²SCAN+rVV10's barriers to 0.008 eV on average (1% of their mean size), and 159 reaction energies to 0.012 eV (1%). A finer k-mesh moved such values by under 0.01 eV on average (under 1%), and by 0.17 eV at most.", "Energies are electronic ones, extrapolated to no smearing, with no zero-point, thermal or entropy terms and no spin–orbit coupling. They hold for this slab and coverage, and the slab's size wasn't varied for this case."], "doubts": ["Some of these results are doubtful; see the notes after them."], "reacting_bonds": {"site_and_mechanism": "at the grafted Hf, with the molecule's hydrogen going straight to the NMe₂", "bonds_to_form": ["H142–N133", "Hf112–N141"], "bonds_to_break": ["N141–H142"], "bonds_free_to_break_or_stay": ["Hf112–N133"]}, "outcome": "One saddle was found on the path.", "values": [{"quantity": "barrier"}, {"quantity": "saddle's energy from the gas"}, {"quantity": "reverse barrier, with further reactions"}, {"quantity": "adsorption energy", "definition": "The energy of the adsorbed complex less that of the reactants apart. It's negative where the gas binds, before it reacts. Only places near the reacting sites were searched.", "eV": {"r²SCAN+rVV10": -0.74, "HSE06-D3(BJ)": -0.73, "rev-vdW-DF2": -0.7, "RPBE": -0.32, "ωB97M-V": -0.67}, "agreement": "The slab's 4 methods with dispersion agree on the sign, and span 0.07 eV, or 9% of r²SCAN+rVV10's value. RPBE, without dispersion, has the same sign as r²SCAN+rVV10.", "zero_point_term_to_add_eV": {"r²SCAN+rVV10": 0.11}}, {"quantity": "reaction energy, with further reactions", "definition": "The energy of the products apart less that of the reactants apart. It's negative where the step releases energy. The surface after was relaxed from this path's end, and may not be in its lowest form. It isn't that of the equation as written, since other bonds have changed too (in the surface after the step, H109–N124 formed).", "eV": {"r²SCAN+rVV10": 0.14, "HSE06-D3(BJ)": 0.11, "rev-vdW-DF2": 0.06, "RPBE": -0.33, "ωB97M-V": 0.15}, "agreement": "The slab's 4 methods with dispersion agree on the sign, and span 0.09 eV, or 64% of r²SCAN+rVV10's value. RPBE, without dispersion, has the opposite sign to r²SCAN+rVV10.", "zero_point_term_to_add_eV": {"r²SCAN+rVV10": 0.03}}, {"quantity": "reaction energy to the lowest product found", "definition": "The same equation's energy, to the lowest product of a separate search over sites and conformers, which a learned potential proposed and DFT relaxed. No path to that product was calculated. This case's series take this value. Its route or site, before it relaxed: at the grafted Hf, with the molecule's hydrogen going straight to the NMe₂. In it Hf112 is bonded to O98, N124, N141, C114, C115, C116, C113 and C117; N141 is bonded to H144, H143 and Hf112.", "eV": {"r²SCAN+rVV10": -0.04, "HSE06-D3(BJ)": -0.07, "rev-vdW-DF2": -0.04, "RPBE": -0.39, "ωB97M-V": -0.05}, "agreement": "The slab's 4 methods with dispersion agree on the sign, and span 0.03 eV. RPBE, without dispersion, has the same sign as r²SCAN+rVV10."}, {"quantity": "reaction energy before anything leaves, with further reactions", "definition": "The energy of the path's end less that of the reactants apart. It isn't that of the equation as written, since other bonds have changed too (in the path's end, H109–N124 formed).", "eV": {"r²SCAN+rVV10": -0.38, "HSE06-D3(BJ)": -0.3, "rev-vdW-DF2": -0.29, "RPBE": 0.44, "ωB97M-V": -0.48}, "agreement": "The slab's 4 methods with dispersion agree on the sign, and span 0.19 eV, or 50% of r²SCAN+rVV10's value. RPBE, without dispersion, has the opposite sign to r²SCAN+rVV10.", "zero_point_term_to_add_eV": {"r²SCAN+rVV10": 0.19}}, {"quantity": "desorption energy of what leaves, with further reactions", "definition": "The energy of the products apart less that of the path's end. It includes the surface's relaxation afterwards, and no barrier to it was searched for. It isn't that of the equation as written, since other bonds have changed too (in the surface after the step, H109–N124 formed; in the path's end, H109–N124 formed).", "eV": {"r²SCAN+rVV10": 0.52, "HSE06-D3(BJ)": 0.4, "rev-vdW-DF2": 0.35, "RPBE": -0.77, "ωB97M-V": 0.62}, "agreement": "The slab's 4 methods with dispersion agree on the sign, and span 0.27 eV, or 52% of r²SCAN+rVV10's value. RPBE, without dispersion, has the opposite sign to r²SCAN+rVV10.", "zero_point_term_to_add_eV": {"r²SCAN+rVV10": -0.15}}], "states": {"about": "All of these are r²SCAN+rVV10's, unless a key names another method. An atom's number is its place in the cell, and a bonded neighbour is any atom within about 1.3 times the sum of the covalent radii, which at a saddle can be a mere contact. Energies count from the surface before the step, with any arriving gas far away. An imaginary wavenumber is from DFT's curvature along a direction that the optimiser's model gave, so its size is a lower limit. Stiff vibrations are the harmonic ones above 1300 cm⁻¹, of the atoms around the reacting bonds alone. A slab's gap and edges are those of the whole thin slab at its k-points, surface states and underside included, so they aren't the material's own. Where a molecule has no bound empty level, its LUMO is a state of its box. The dipole is the whole cell's, and is positive where its positive end is on top.", "in_order": [{"state": "the surface before the step", "is": "a minimum", "lengths_Å": {"Hf112–N133": 2.01}, "bonded_neighbours_Å": {"Hf112": "O98 1.98, N133 2.01, N124 2.10, C114 2.48, C113 2.48, C117 2.50, C115 2.51, C116 2.52, C134 2.80", "N133": "C132 1.44, C134 1.46, Hf112 2.01"}, "bader_charges_e": {"Hf112": 2.42, "N133": -1.25}, "gap_eV": {"r²SCAN+rVV10": 4.27, "HSE06-D3(BJ)": 5.05}, "band_edges_from_the_vacuum_eV": {"r²SCAN+rVV10": {"highest_filled": -5.33, "lowest_empty": -1.06}, "HSE06-D3(BJ)": {"highest_filled": -5.92, "lowest_empty": -0.87}}, "dipole_e_Å": 0.47}, {"state": "the arriving gas", "is": "a molecule of NH₃", "lengths_Å": {"N141–H142": 1.01}, "stiff_vibrations_per_cm": [1670, 1671, 3475, 3592, 3594], "bonded_neighbours_Å": {"N141": "H144 1.01, H142 1.01, H143 1.01", "H142": "N141 1.01"}, "bader_charges_e": {"N141": -1.05, "H142": 0.35}, "homo_lumo_gap_eV": {"r²SCAN+rVV10": 6.23, "HSE06-D3(BJ)": 6.76}}, {"state": "the adsorbed complex", "is": "a minimum off the path, the lowest that was found with the gas whole, which may lie at another site", "energy_eV": -0.74, "lengths_Å": {"N141–H142": 1.02, "N141–H108": 1.65, "H142–O106": 2.27}, "bonded_neighbours_Å": {"O106": "H110 0.96, Si83 1.63", "H108": "O104 1.02", "N141": "H144 1.01, H143 1.02, H142 1.02", "H142": "N141 1.02"}, "bader_charges_e": {"O106": -1.44, "H108": 0.64, "N141": -1.1, "H142": 0.41, "sum over the atoms from the gas": 0.08}, "gap_eV": {"r²SCAN+rVV10": 4.32, "HSE06-D3(BJ)": 5.03}, "dipole_e_Å": 0.62}, {"state": "the path's start", "is": "a minimum", "energy_eV": -0.2, "lengths_Å": {"H142–N133": 2.84, "Hf112–N141": 2.47, "N141–H142": 1.01, "Hf112–N133": 2.03}}, {"state": "the saddle", "is": "a saddle", "energy_eV": 0.41, "lengths_Å": {"H142–N133": 1.29, "Hf112–N141": 2.32, "N141–H142": 1.29, "Hf112–N133": 2.22}, "angles_deg": {"N141–H142–N133": 141, "Hf112–N133–H142": 78, "H142–N141–Hf112": 74, "N133–Hf112–N141": 65}, "imaginary_wavenumber_per_cm": 1196, "bonded_neighbours_Å": {"Hf112": "O98 2.01, N124 2.13, N133 2.22, N141 2.32, H142 2.32, C113 2.47, C114 2.47, C115 2.53, C117 2.53, C116 2.56", "N133": "H142 1.29, C132 1.45, C134 1.46, Hf112 2.22", "N141": "H143 1.01, H144 1.01, H142 1.29, Hf112 2.32", "H142": "N141 1.29, N133 1.29, Hf112 2.32"}, "bader_charges_e": {"Hf112": 2.48, "N133": -1.23, "N141": -1.27, "H142": 0.49}, "gap_eV": {"r²SCAN+rVV10": 4.01, "HSE06-D3(BJ)": 4.99}, "dipole_e_Å": 0.58}, {"state": "the path's end", "is": "a minimum", "energy_eV": -0.38, "lengths_Å": {"H142–N133": 1.02, "Hf112–N141": 2.06, "N141–H142": 2.74, "Hf112–N133": 2.37}, "bonded_neighbours_Å": {"Hf112": "O98 2.00, N141 2.06, N124 2.31, N133 2.37, C114 2.48, C113 2.49, C115 2.51, C117 2.52, C116 2.55", "N133": "H142 1.02, C132 1.48, C134 1.48, Hf112 2.37", "N141": "H143 1.01, H144 1.01, Hf112 2.06", "H142": "N133 1.02"}, "bader_charges_e": {"Hf112": 2.48, "N133": -1.1, "N141": -1.29, "H142": 0.37}, "gap_eV": {"r²SCAN+rVV10": 4.33, "HSE06-D3(BJ)": 5.35}, "dipole_e_Å": 1.03, "other_bonds_since_the_reactants": "H109–N124 formed, and O105–H109 parted"}, {"state": "the surface after the step", "is": "a minimum", "lengths_Å": {"Hf112–N141": 2.0}, "stiff_vibrations_per_cm": [1433, 1546, 1556, 1740, 3442, 3607], "bonded_neighbours_Å": {"Hf112": "O98 1.93, N141 2.00, N124 2.19, C113 2.47, C114 2.48, C117 2.48, C115 2.51, C116 2.51", "N141": "H143 1.01, H144 1.02, Hf112 2.00"}, "bader_charges_e": {"Hf112": 2.45, "N141": -1.33}, "gap_eV": {"r²SCAN+rVV10": 4.88, "HSE06-D3(BJ)": 5.95}, "band_edges_from_the_vacuum_eV": {"r²SCAN+rVV10": {"highest_filled": -6.1, "lowest_empty": -1.23}, "HSE06-D3(BJ)": {"highest_filled": -6.79, "lowest_empty": -0.84}}, "dipole_e_Å": 0.93, "other_bonds_since_the_reactants": "H109–N124 formed, and O105–H109 parted"}, {"state": "the leaving gas", "is": "a molecule of C₂H₇N", "lengths_Å": {"H142–N133": 1.01}, "bonded_neighbours_Å": {"N133": "H142 1.01, C132 1.45, C134 1.45", "H142": "N133 1.01"}, "bader_charges_e": {"N133": -1.03, "H142": 0.34}, "homo_lumo_gap_eV": {"r²SCAN+rVV10": 5.15, "HSE06-D3(BJ)": 5.6}}]}, "structures": {"about": "Positions in Å of the reacting groups and the atoms that hold them, with the vacuum along +z. The slab is periodic in its plane, so two bonded atoms may be printed a cell apart. The minima and saddles are r²SCAN+rVV10's.", "the path's start": "Hf112 0.95 11.21 15.91; C132 -1.83 9.52 16.19; N133 -0.99 10.62 15.82; C134 -1.74 11.83 15.59; H135 -2.65 9.38 15.48; H136 -1.26 8.59 16.24; H137 -2.31 9.67 17.18; H138 -1.07 12.67 15.33; H139 -2.32 12.15 16.48; H140 -2.45 11.74 14.76; N141 0.01 11.93 18.08; H142 -0.30 11.08 18.54; H143 0.62 12.43 18.72; H144 -0.81 12.51 17.94", "the saddle": "Hf112 1.23 11.30 16.02; C132 -1.38 9.29 15.63; N133 -0.88 10.59 16.05; C134 -1.62 11.70 15.47; H135 -1.13 9.06 14.59; H136 -0.96 8.51 16.27; H137 -2.47 9.26 15.72; H138 -1.28 12.65 15.91; H139 -2.69 11.63 15.69; H140 -1.49 11.78 14.39; N141 0.06 11.75 17.98; H142 -0.70 10.98 17.27; H143 0.40 11.37 18.85; H144 -0.34 12.66 18.19", "the path's end": "Hf112 1.11 11.27 16.14; C132 -0.61 8.62 15.04; N133 -0.74 9.79 15.94; C134 -2.01 10.50 15.68; H135 -0.70 8.95 14.01; H136 0.36 8.15 15.17; H137 -1.40 7.89 15.24; H138 -2.29 11.06 16.56; H139 -2.80 9.80 15.42; H140 -1.88 11.19 14.84; N141 -0.25 12.07 17.47; H142 -0.80 9.45 16.90; H143 0.00 12.35 18.41; H144 -1.06 12.61 17.21"}, "notes_on_the_results": {"doubts": ["The path's start lies 0.54 eV above the adsorbed complex. No path up to it was converged, so a higher saddle may lie there. Or a much easier way may start from that complex.", "By the path's end, H109–N124 formed, and O105–H109 parted too. The equation doesn't show that, and the energies include it.", "Another proposed path, which might be lower, came to nothing in DFT. Its hardest step came after the ligand was freed."]}, "run_times": ["search for the lowest product with the learned potential PET-MAD and D3(BJ), 2 runs (144 to 150 atoms): 647 to 1,062 s each on 16 vCPUs (AMD EPYC, Intel Xeon).", "first guesses at the step's saddles with the learned potential PET-MAD and D3(BJ), 2 runs (144 to 150 atoms): 430 to 576 s each on 16 vCPUs (AMD EPYC, Intel Xeon).", "relaxations with a learned potential, and not DFT, 3 runs (134 to 144 atoms): 26 to 50 s each on one shared H100.", "checks of the proposed structures with the learned potential PET-MAD and D3(BJ), 3 runs (144 to 150 atoms): 74 to 565 s each on 8 vCPUs (AMD EPYC, Intel Xeon).", "r²SCAN+rVV10 relaxation in our DFT code, with the learned potential PET-MAD choosing the steps, 17 runs (112 to 144 atoms): 32 to 280 s each on 16 vCPUs (AMD EPYC, Intel Xeon).", "r²SCAN+rVV10 single point in our DFT code, with a search for lower electronic states, 20 runs (112 to 144 atoms): 43 to 140 s each on 16 vCPUs (AMD EPYC, Intel Xeon).", "r²SCAN+rVV10 relaxation of a molecule in our DFT code, with the learned potential PET-MAD choosing the steps (38 atoms): 103 s on 16 vCPUs (AMD EPYC).", "r²SCAN+rVV10 single point of a molecule in our DFT code, with a search for lower electronic states (38 atoms): 48 s on 16 vCPUs (AMD EPYC).", "search for the step's paths with the learned potential PET-MAD and D3(BJ) (144 atoms): 8,095 s on 16 vCPUs (Intel Xeon).", "searches for saddles and their ends with a learned potential, and not DFT, 3 runs (144 atoms): 16 to 329 s each on one shared H100.", "turning groups about their bonds, with no energies: 2 s on 4 vCPUs (AMD EPYC).", "r²SCAN+rVV10 relaxation of a molecule in our DFT code, with the learned potential PET-MAD choosing the steps, 3 runs (4 to 10 atoms): 14 to 28 s each on 8 vCPUs (AMD EPYC, Intel Xeon).", "r²SCAN+rVV10 single point of a molecule in our DFT code, with a search for lower electronic states, 3 runs (4 to 10 atoms): 18 to 34 s each on 8 vCPUs (AMD EPYC, Intel Xeon).", "r²SCAN+rVV10 search for saddles and their ends in our DFT code, with the learned potential PET-MAD choosing the steps (144 atoms): 4,018 s on 16 vCPUs (AMD EPYC).", "rev-vdW-DF2 single point in our DFT code, with a search for lower electronic states, 2 runs (134 to 140 atoms): 69 to 83 s each on 16 vCPUs (AMD EPYC).", "RPBE single point in our DFT code, with a search for lower electronic states, 2 runs (134 to 140 atoms): 46 to 94 s each on 16 vCPUs (AMD EPYC, Intel Xeon).", "HSE06-D3(BJ) single point in our DFT code, with a search for lower electronic states, 2 runs (134 to 140 atoms): 16 to 20 s each on one H200.", "ωB97M-V single point in our DFT code, with a search for lower electronic states, 2 runs (134 to 140 atoms): 25 to 33 s each on one H200.", "rev-vdW-DF2 single point of a molecule in our DFT code, with a search for lower electronic states, 2 runs (4 to 10 atoms): 10 to 23 s each on 8 vCPUs (AMD EPYC).", "RPBE single point of a molecule in our DFT code, with a search for lower electronic states, 2 runs (4 to 10 atoms): 6 to 17 s each on 8 vCPUs (AMD EPYC).", "HSE06-D3(BJ) single point of a molecule in our DFT code, with a search for lower electronic states, 2 runs (4 to 10 atoms): 11 to 27 s each on 8 vCPUs (AMD EPYC).", "ωB97M-V single point of a molecule in our DFT code, with a search for lower electronic states, 2 runs (4 to 10 atoms): 31 to 93 s each on 8 vCPUs (AMD EPYC).", "rev-vdW-DF2 single points on 4 structures in our DFT code, with a search for lower electronic states (144 atoms): 243 s on 16 vCPUs (AMD EPYC).", "RPBE single points on 4 structures in our DFT code, with a search for lower electronic states (144 atoms): 207 s on 16 vCPUs (AMD EPYC).", "HSE06-D3(BJ) single points on 4 structures in our DFT code, with a search for lower electronic states (144 atoms): 58 s on one H200.", "ωB97M-V single points on 4 structures in our DFT code, with a search for lower electronic states (144 atoms): 153 s on one H200.", "r²SCAN+rVV10 force constants by finite differences in our DFT code, 5 runs (134 to 144 atoms): 725 to 2,472 s each on 16 vCPUs (Intel Xeon).", "r²SCAN+rVV10 force constants by finite differences in our DFT code, 2 runs (4 to 10 atoms): 44 to 305 s each on 8 vCPUs (AMD EPYC)."]}